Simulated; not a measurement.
{"formula": "CuAl2", "space_group": "I4/mcm", "property": "relaxed structure and ground state", "method": {"name": "rVV10", "program": "VASP 6.6.1", "in_general": "The crystal is relaxed with density functional theory in VASP, a plane-wave PAW code, using rVV10, a nonlocal van der Waals functional, with spin. DFT starts from a learned potential's guess (PET-MAD or PET-OMat) where that lies near the starting structure, and from the starting structure too where the guess goes far. A few collinear magnetic orders are tried wherever a moment survives, and the relaxation keeps the starting symmetry unless such an order lowers it. All this is at 0 K, for perfectly ordered crystals, without zero-point energy, spin–orbit coupling or a Hubbard U. VASP gives the energies, forces and stresses, and our own optimiser moves the atoms and the cell, with the stress corrected for the finite cutoff."}, "values": {"volume_Å3_per_atom": 15.01, "density_g_per_cm3": 4.33, "formation_energy_eV_per_atom": -0.137, "band_gap_eV": 0.0, "magnetic_order": "none"}, "structure": {"cell": {"a": 6.098, "c": 4.843}, "sites": [["Cu", "4a", 0, 0, 0.25], ["Al", "8h", 0.1568, 0.6568, 0]], "relaxed_in": "rVV10", "starting_structure": "a measured one from the Crystallography Open Database", "before_relaxation": {"space_group": "I4/mcm", "cell": {"a": 6.067, "c": 4.877}, "sites": [["Cu", "4a", 0, 0, 0.25], ["Al", "8h", 0.1581, 0.6581, 0]]}}, "measured": ["Measured at an unlisted temperature: a = 6.067 Å and c = 4.877 Å (Meetsma et al., Journal of Solid State Chemistry, 1989; COD 9012196). The relaxed volume is 0.3% larger. In the measured cell, the relaxed fractional coordinates put every atom within 0.02 Å of its measured place."], "notes_on_the_results": {"notes": ["Relaxed CuAl₂: space group I4/mcm, 6 atoms in the primitive cell, 15.01 Å³ per atom, 4.33 g/cm³", "Neighbours: Cu has 2 Cu at 2.42 Å and 8 Al at 2.60 Å. Al has 4 Cu at 2.60 Å and 7 Al (1 at 2.70, 2 at 2.91 and 4 at 3.09 Å).", "Formation energy: −0.137 eV per atom, from fcc Cu (space group Fm-3m) and fcc Al (space group Fm-3m).", "Magnetism: no moments. No lower state came from starting with parallel spins.", "Band gap (rVV10): none, so it is a metal. The density of states at the Fermi level, averaged over about 0.1 eV, is 0.33 per eV per atom."]}, "run_times": {"this_calculation": ["VASP, rVV10 single point, 4 runs (6 atoms): from 13 s (256 k-points, light settings) to 34 s (8×8×8 k-mesh) on 16 vCPUs, summing to 98 s.", "The learned potential PET-OMat, finite-difference Hessian to precondition DFT's relaxation, 2 runs (6 atoms): 16 to 17 s each on 4 vCPUs (AMD EPYC).", "VASP, rVV10 relaxation, 2 runs (6 atoms): 58 s (6×6×6 k-mesh, 4 steps) and 2.0 min (8×8×8 k-mesh, 6 steps) on 16 vCPUs (AMD EPYC).", "VASP, rVV10 single point with band energies (6 atoms, 8×8×8 k-mesh, bands at 146 k-points): 47 s on 16 vCPUs (AMD EPYC).", "Together these used 89 vCPU-minutes."]}}